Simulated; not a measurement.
{"formula": "Ba2CrNbS6", "space_group": "C2/m", "property": "lattice thermal conductivity", "of": {"temperature_K": 300}, "method": {"name": "harmonic phonons by finite displacements in r²SCAN", "program": "Our DFT code for the forces and phonopy 4.13 for the interpolation, with our own scripts for the force constants and sums", "known_error": "In our tests of r²SCAN, 11 of 136 crystals with a measured structure had an imaginary mode, and in 7 crystals whose lowest mode was at 20i to 73i cm⁻¹, VASP's lay within 9 cm⁻¹ of it."}, "notes": ["Wavevectors q are in the reciprocal axes of the conventional cell.", "The remaining notes are on the crystal's structure and ground state.", "r²SCAN can choose the wrong magnetic order, or give one to a crystal that really has none."], "caution": "Some of these results are doubtful; see the notes after them.", "structure": {"cell": {"a": 11.84, "b": 6.819, "c": 12.382, "beta": 112.58}, "sites": [["Ba", "4i", 0.1276, 0, 0.3667], ["Ba", "4i", 0.2868, 0, 0.8772], ["Cr", "4i", 0.4266, 0, 0.2432], ["Nb", "2a", 0, 0, 0], ["Nb", "2d", 0, 0.5, 0.5], ["S", "4i", 0.222, 0, 0.1001], ["S", "4i", 0.3671, 0, 0.6106], ["S", "8j", 0.0147, 0.2516, 0.8652], ["S", "8j", 0.1226, 0.257, 0.6425]], "relaxed_in": "r²SCAN", "starting_structure": "a calculated one from the Alexandria database"}, "values": {"conductivity_W_per_m_K": null}, "ground_state": {"method": "r²SCAN", "program": "our DFT code", "energy_above_hull_meV_per_atom": 24, "magnetic_order": "antiferromagnetic"}, "notes_on_the_results": {"notes": ["No conductivity was calculated, since the Boltzmann equation needs every phonon to be real.", "There are imaginary modes at 1 of the 6 wavevectors that were calculated. The lowest calculated mode is 20i cm⁻¹ at q = (0, 0, 1/2). It has 96% of its kinetic energy on S. S moves furthest. So the crystal would probably distort at 0 K, unless zero-point motion prevents it. Heat can make such a structure stable, which harmonic phonons can't show.", "The remaining notes are on the crystal's structure and ground state.", "The crystal's relaxation began in space group R-3m with 20 atoms in the primitive cell, and didn't keep that symmetry.", "Without a U, the gap in r²SCAN of a compound with moments on an open d shell can be several times too narrow."]}, "run_times": {"this_property": ["Our DFT code, r²SCAN single point, 161 runs (spin-polarised): from 68 s (40 atoms, 60 k-points) to 5.7 min (80 atoms, 30 k-points) on 16 vCPUs (AMD EPYC), summing to 9.4 h.", "Our DFT code, PBEsol+U single point, 2 runs (40 atoms, spin-polarised): 15 s (12 k-points) and 29 s (48 k-points) on 16 vCPUs (AMD EPYC).", "Our DFT code, PBEsol+U relaxation (40 atoms, 24 k-points, spin-polarised, 6 steps): 46 s on 16 vCPUs (AMD EPYC).", "Our DFT code, PBEsol+U single point with band energies, 3 runs (40 atoms, 48 k-points, spin-polarised): from 38 s (bands at 11 k-points) to 78 s (bands at 42 k-points) on 16 vCPUs (AMD EPYC), summing to 2.9 min.", "Our DFT code, PBEsol+U DFPT permittivity and Born charges with their ground state (40 atoms, 48 k-points, 162-point k-mesh for the density and further k-points of its own for the field's response, spin-polarised): 24 min on 32 vCPUs (Intel Xeon).", "phonopy, phonon spectrum and thermal properties from given force constants (20 atoms): 6 s on 4 vCPUs (AMD EPYC).", "phonopy, phonon density of states from given force constants (20 atoms): 3 s on 4 vCPUs (AMD EPYC).", "Together these used 164 vCPU-hours."]}}